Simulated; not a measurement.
{"formula": "Pd5AuZn6", "space_group": "Cmmm", "property": "plasma frequency and Fermi velocity", "method": {"name": "r²SCAN", "program": "The DFT code and BoltzTraP2 26.3.1", "known_error": "In our tests on 28 metals, its plasma frequencies missed the measured ones by 13% in the median and were mostly too high, most of all in the magnets Fe and FeSn, at 1.7 and 2.6 times the measured."}, "notes": ["BoltzTraP2 interpolated the bands from 3678 irreducible k-points. The sums over the Fermi surface are at 300 K, without spin–orbit coupling. The plasma frequency is Drude's, unscreened. All electrons are taken to have one mean free path λ, which isn't calculated. Correlations that make electrons heavier are left out."], "caution": "The crystal's structure or ground state is in some doubt; see the notes after the results.", "values": {"plasma_frequency_eV": 7.12, "rms_fermi_velocity_1e5_m_per_s": 11.3, "resistivity_times_mean_free_path_1e-16_ohm_m2": 11.4, "lowest_plasma_frequency_eV": 6.13, "highest_plasma_frequency_eV": 8.74, "resistivity_times_mean_free_path_along_best_axis_1e-16_ohm_m2": 7.98, "resistivity_times_mean_free_path_along_worst_axis_1e-16_ohm_m2": 14.9}, "structure": {"cell": {"a": 4.034, "b": 12.102, "c": 6.982}, "sites": [["Pd", "2a", 0, 0, 0], ["Pd", "4i", 0, 0.3338, 0], ["Pd", "4j", 0, 0.334, 0.5], ["Au", "2d", 0, 0, 0.5], ["Zn", "4l", 0, 0.5, 0.2417], ["Zn", "8n", 0, 0.1694, 0.2458]], "relaxed_in": "r²SCAN", "starting_structure": "a calculated one from the Alexandria database"}, "ground_state": {"method": "r²SCAN", "program": "dft", "energy_above_hull_meV_per_atom": 4, "magnetic_order": "none"}, "notes_on_the_results": {"notes": ["The plasma frequency is 8.74 eV along c, 6.18 along b and 6.13 along a, with a root mean square of 7.12. On their own k-mesh, these sums have 0.22 states per eV and atom at the Fermi level.", "The resistivity times λ is 7.98 × 10⁻¹⁶ Ω m² along c, 14.4 along a and 14.9 along b, with a harmonic mean of 11.4.", "The remaining notes are on the crystal's structure and ground state.", "The crystal's relaxation moved far from the starting structure."]}, "run_times": {"this_property": ["r²SCAN single point with band energies, 13 runs (12 atoms, 300 k-points): from 11 s (bands at 88 k-points) to 32 s (bands at 919 k-points) on 16 vCPUs (AMD EPYC), summing to 4.8 min.", "BoltzTraP2, band interpolation and Boltzmann transport, 4 runs (12 atoms, 7 bands): from 14 s (204 irreducible k-points) to 18 s (1,367 irreducible k-points) on 4 vCPUs (AMD EPYC), summing to 65 s.", "BoltzTraP2, band interpolation and Boltzmann transport (12 atoms, 7 bands, 3,678 irreducible k-points): 58 s on 32 vCPUs (Intel Xeon).", "Together these used 1.9 vCPU-hours."]}}